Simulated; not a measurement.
{"formula": "YAlO3", "space_group": "Pnma", "property": "the elastic constants, and the bulk, shear and Young's moduli", "method": {"name": "small strains, starting from the crystal as relaxed in revPBE+D3", "program": "our DFT code", "run_in": "revPBE+D3", "as_run": ["Our DFT code strained the relaxed crystal, in revPBE+D3."], "in_general": "The cell is strained slightly along each independent direction, its atoms are relaxed, and the elastic constants are read from the stresses, in the ground state's own method and magnetic order. The moduli are Hill's means for a dense polycrystal at 0 K. They say how a perfect crystal gives at first, and nothing of when it yields or breaks. Our DFT code, VASP or ABINIT gives the forces and stresses, and our own scripts fit the constants to them. Outside our DFT code they also relax the atoms, and they correct VASP's stress for its cutoff."}, "notes": ["Our DFT code strained the relaxed crystal, in revPBE+D3."], "structure": {"cell": {"a": 5.337, "b": 7.389, "c": 5.18}, "sites": [["Y", "4c", 0.0542, 0.25, 0.4872], ["Al", "4a", 0, 0, 0], ["O", "4c", 0.4776, 0.25, 0.5869], ["O", "8d", 0.2053, 0.5456, 0.7047]], "relaxed_in": "revPBE+D3", "starting_structure": "a calculated one from the Materials Project"}, "values": {"bulk_modulus_in_GPa": 196, "shear_modulus_in_GPa": 118, "Young's_modulus_in_GPa": 296}, "notes_on_the_results": {"notes": ["Elastic constants in GPa (atoms relaxed under strains of about 1%, x along a and y in the plane of a and b): C₁₁ = 302, C₁₂ = 127, C₁₃ = 124, C₂₂ = 335, C₂₃ = 134, C₃₃ = 361, C₄₄ = 137, C₅₅ = 102, C₆₆ = 160.", "A polycrystal, by Hill's mean: bulk modulus 196 GPa, shear modulus 118 GPa, Young's modulus 296 GPa, Poisson's ratio 0.25."]}, "run_times": {"this_calculation": ["Our DFT code, revPBE+D3 relaxation in a fixed cell for the elastic constants, 6 runs (20 atoms, 96 k-points): from 5 s to 11 s (both of those: 4 steps) on 16 vCPUs, summing to 42 s.", "Our DFT code, revPBE+D3 relaxation in a fixed cell for the elastic constants (20 atoms, 96 k-points, 1 step): 6 s on 4 vCPUs (Intel Xeon).", "Together these used 12 vCPU-minutes."]}}